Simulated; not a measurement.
{"formula": "C7H9N3O", "space_group": "P2_1/c", "property": "electric field gradients and quadrupole couplings", "method": {"name": "r²SCAN+rVV10", "program": "dft", "known_error": "In our tests on 74 crystals, 83 quadrupole couplings of various elements lay typically 10% from the measured ones, and within 25% four times in five, though small ones can be far off."}, "notes": ["The gradients are for atoms at rest. Vzz is the tensor's principal value of largest size. A coupling is the size of eQVzz/h, for the isotope's tabulated quadrupole moment Q (Stone, IAEA, INDC(NDS)-0833, 2021). A site's number counts its element's sites in the structure's order.", "Our tests had no ²H, and no ¹⁴N in a molecule. Where water or a CH₃, NH₃ or NH₄ group turns, a measured coupling is an average, and can be far smaller.", "The remaining notes are on the crystal's structure and ground state.", "In a crystal of molecules, the gap in r²SCAN+rVV10 was typically 35 to 45% narrower than by G₀W₀ in our tests."], "caution": "Some of these results are doubtful; see the notes after them.", "values": {"sites": {"C1": {"Vzz_1e21_V_per_m2": 2.49, "asymmetry": 0.12}, "C2": {"Vzz_1e21_V_per_m2": 3.07, "asymmetry": 0.15}, "C3": {"Vzz_1e21_V_per_m2": 3.17, "asymmetry": 0.1}, "C4": {"Vzz_1e21_V_per_m2": 2.14, "asymmetry": 0.28}, "C5": {"Vzz_1e21_V_per_m2": 1.93, "asymmetry": 0.4}, "C6": {"Vzz_1e21_V_per_m2": -3.0, "asymmetry": 0.43}, "C7": {"Vzz_1e21_V_per_m2": 2.79, "asymmetry": 0.24}, "H1": {"Vzz_1e21_V_per_m2": 2.89, "asymmetry": 0.07, "isotope": "2H", "quadrupole_coupling_size_MHz": 0.2, "highest_NQR_line_MHz": 0.154}, "H2": {"Vzz_1e21_V_per_m2": 2.87, "asymmetry": 0.06, "isotope": "2H", "quadrupole_coupling_size_MHz": 0.198, "highest_NQR_line_MHz": 0.152}, "H3": {"Vzz_1e21_V_per_m2": 2.85, "asymmetry": 0.06, "isotope": "2H", "quadrupole_coupling_size_MHz": 0.197, "highest_NQR_line_MHz": 0.151}, "H4": {"Vzz_1e21_V_per_m2": 2.86, "asymmetry": 0.07, "isotope": "2H", "quadrupole_coupling_size_MHz": 0.198, "highest_NQR_line_MHz": 0.152}, "H5": {"Vzz_1e21_V_per_m2": 2.85, "asymmetry": 0.08, "isotope": "2H", "quadrupole_coupling_size_MHz": 0.197, "highest_NQR_line_MHz": 0.152}, "H6": {"Vzz_1e21_V_per_m2": 3.55, "asymmetry": 0.21, "isotope": "2H", "quadrupole_coupling_size_MHz": 0.246, "highest_NQR_line_MHz": 0.197}, "H7": {"Vzz_1e21_V_per_m2": 3.04, "asymmetry": 0.21, "isotope": "2H", "quadrupole_coupling_size_MHz": 0.21, "highest_NQR_line_MHz": 0.169}, "H8": {"Vzz_1e21_V_per_m2": 3.33, "asymmetry": 0.14, "isotope": "2H", "quadrupole_coupling_size_MHz": 0.23, "highest_NQR_line_MHz": 0.18}, "H9": {"Vzz_1e21_V_per_m2": 3.1, "asymmetry": 0.18, "isotope": "2H", "quadrupole_coupling_size_MHz": 0.214, "highest_NQR_line_MHz": 0.17}, "O": {"Vzz_1e21_V_per_m2": 12.2, "asymmetry": 0.87, "isotope": "17O", "quadrupole_coupling_size_MHz": 7.55, "highest_NQR_line_MHz": 2.04}, "N1": {"Vzz_1e21_V_per_m2": -12.3, "asymmetry": 0.67, "Vzz_axis": "at 67° to the line to its nearest atom, an H", "isotope": "14N", "quadrupole_coupling_size_MHz": 6.06, "highest_NQR_line_MHz": 5.56}, "N2": {"Vzz_1e21_V_per_m2": -12.5, "asymmetry": 0.44, "Vzz_axis": "at 88° to the line to its nearest atom, an H", "isotope": "14N", "quadrupole_coupling_size_MHz": 6.17, "highest_NQR_line_MHz": 5.3}, "N3": {"Vzz_1e21_V_per_m2": -7.04, "asymmetry": 0.4, "Vzz_axis": "at 83° to the line to its nearest atom, an H", "isotope": "14N", "quadrupole_coupling_size_MHz": 3.48, "highest_NQR_line_MHz": 2.96}}}, "structure": {"cell": {"a": 15.521, "b": 5.023, "c": 9.279, "beta": 88.91}, "sites": [["C", "4e", 0.0758, 0.0274, 0.3095], ["C", "4e", 0.1026, 0.6484, 0.9154], ["C", "4e", 0.1369, 0.1798, 0.2349], ["C", "4e", 0.1894, 0.6727, 0.9478], ["C", "4e", 0.2237, 0.1572, 0.2657], ["C", "4e", 0.2502, 0.5194, 0.8726], ["C", "4e", 0.4136, 0.7297, 0.5864], ["H", "4e", 0.0081, 0.0458, 0.2846], ["H", "4e", 0.0558, 0.7691, 0.9743], ["H", "4e", 0.1175, 0.1841, 0.6508], ["H", "4e", 0.2094, 0.6896, 0.5305], ["H", "4e", 0.2711, 0.2747, 0.2061], ["H", "4e", 0.3576, 0.5568, 0.4141], ["H", "4e", 0.3761, 0.49, 0.8129], ["H", "4e", 0.4175, 0.1377, 0.601], ["H", "4e", 0.4734, 0.5344, 0.2313], ["O", "4e", 0.4384, 0.5104, 0.6353], ["N", "4e", 0.339, 0.5325, 0.9022], ["N", "4e", 0.3663, 0.7327, 0.4654], ["N", "4e", 0.4294, 0.5376, 0.1512]], "relaxed_in": "r²SCAN+rVV10", "starting_structure": "a measured one from the Crystallography Open Database"}, "ground_state": {"method": "r²SCAN+rVV10", "program": "dft", "energy_above_hull_meV_per_atom": 178, "magnetic_order": "none"}, "notes_on_the_results": {"notes": ["By Löwdin's projections, N1's p orbital along the axis of Vzz holds 1.72 electrons, and the two across it 1.14 each on average; N2's p orbital along the axis of Vzz holds 1.70 electrons, and the two across it 1.16 each on average; N3's p orbital along the axis of Vzz holds 1.68 electrons, and the two across it 1.30 each on average. These counts move charge from anions to cations, so they compare only between sites with like neighbours, and to about 0.03 electron. In our tests such counts followed large changes of a gradient, but not always those of about 10%.", "Where the asymmetry is near 1, Vzz's sign and axis say little.", "The remaining notes are on the crystal's structure and ground state.", "Its volume ends 7% smaller than in the measured structure from which it began. The calculation leaves out thermal and zero-point expansion."]}, "run_times": {"this_property": ["r²SCAN+rVV10 single point with electric field gradients (80 atoms, 60 k-points): 26 s on 16 vCPUs (Intel Xeon).", "r²SCAN+rVV10 single point (80 atoms, 60 k-points): 42 s on 16 vCPUs (Intel Xeon).", "Together these used 18 vCPU-minutes."]}}